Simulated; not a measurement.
{"formula": "Hf3Cu8", "space_group": "Pnma", "property": "orbital make-up of the electronic states", "method": {"name": "r²SCAN, with Löwdin's projections of the states", "program": "our DFT code", "known_error": "In our tests on 61 crystals, our DFT code and VASP agreed within 0.05 eV on a centre and 1 point on a share nine times in ten, but another choice of orbitals often changes a share by 10 to 60% of itself, and typically moves a centre by 0.1 eV, or by 0.3 for an early metal's d and 0.7 for a metal's p."}, "notes": ["Our DFT code projects the states on free atoms' orbitals, made orthogonal by Löwdin's method, and our own script averages over energy, so counts and shares are approximate.", "A shell's centre is the mean energy of the middle 80% of its filled states, over all its element's atoms, and its marks are the means around their 10% and 90% points. Its count includes its share of the bonds, so a formally empty shell has one too.", "Energies are from the Fermi level, and states are counted down to −12 eV, or −17 for Hf 5d. A shell may have gaps between its marks, so its centre is a mean and needn't be a level. Weight in a distant band can pull a mark far out, and the centre too.", "Densities of states are of both spins, and are converged to about 5%, except beside narrow peaks and in dips. Those at the Fermi level are averaged over about 0.1 eV, so beside a steep edge they take in its tail.", "The rest of the states lies in shells that aren't named, such as most elements' outer s, or in no orbital, as between the atoms. Most metals' empty p shells aren't projected on, so their neighbours' counts and shares take in part of that weight.", "These states are calculated without spin–orbit coupling, which would split Hf 5d."], "structure": {"cell": {"a": 7.751, "b": 8.074, "c": 9.871}, "sites": [["Hf", "4c", 0.0402, 0.25, 0.048], ["Hf", "8d", 0.0627, 0.5536, 0.6409], ["Cu", "4c", 0.1305, 0.25, 0.7655], ["Cu", "4c", 0.1766, 0.25, 0.5171], ["Cu", "4c", 0.2164, 0.25, 0.2747], ["Cu", "4c", 0.3836, 0.25, 0.9027], ["Cu", "8d", 0.1211, 0.5784, 0.1601], ["Cu", "8d", 0.199, 0.5001, 0.9074]], "relaxed_in": "r²SCAN", "starting_structure": "a measured one from the Crystallography Open Database"}, "values": {"filled_shells": {"Hf 5d": {"electrons_per_atom": 3.3, "centre_eV": -2.49, "lower_mark_eV": -5.4, "upper_mark_eV": -0.3}, "Cu 3d": {"electrons_per_atom": 9.7, "centre_eV": -3.47, "lower_mark_eV": -4.7, "upper_mark_eV": -2.3}}, "states_at_the_fermi_level_per_eV_per_atom": 0.57, "mean_states_per_eV_per_atom_in_ranges_from_the_fermi_level": {"−1.5 to 0 eV": 0.53, "−0.3 to 0 eV": 0.58, "0 to 0.3 eV": 0.59, "0 to 1.5 eV": 0.49}, "shares_at_the_fermi_level_percent": {"Hf 5d": 58, "Cu 3d": 15, "the rest": 27}, "states_at_the_fermi_level_per_eV_per_atom_of_its_element": {"Hf 5d": 1.19, "Cu 3d": 0.12}}, "ground_state": {"method": "r²SCAN", "program": "our DFT code", "energy_above_hull_meV_per_atom": 1, "magnetic_order": "none"}, "notes_on_the_results": {"notes": ["Within 1.5 eV of the Fermi level the density of states, per eV and atom and averaged over about 0.1 eV, is highest (0.61) at +0.10 eV. Within 1.5 eV of the Fermi level it is lowest (0.37) at +1.20 eV."]}, "run_times": {"this_property": ["Our DFT code, r²SCAN single point with density of states (44 atoms, 100 k-points, 504-point k-mesh for the density of states): 21 min on 16 vCPUs (Intel Xeon)."]}}